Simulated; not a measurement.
{"fragment": "OH", "formula": "HO", "face": "RuAl(110)", "about": "Part of a network of reactions for the thermal atomic layer deposition of RuAl on itself. The slab was cut from the crystal at rev-vdW-DF2's lattice (a = 2.993 Å), and is 6.3 Å thick, with its lowest 50% of atoms held and Al and Ru outermost. In rev-vdW-DF2 its surface energy is 42% above that of the lowest face that was tried, (100), at chemical potentials midway between those of the film's equilibria with its two neighbouring solids. In rev-vdW-DF2's tests of this slab with Cl, CO and an adatom, a finer k-mesh than the energies' moved an energy of adsorption by up to 0.007 eV (0.4%), a wider cell (where the site was the same) by 0.01 eV (0.6%), and more held layers by 0.05 eV (2.7%), where the percentages are of those energies' mean size. The clean slab has no moment in rev-vdW-DF2, but r²SCAN+rVV10 has a magnetic state that is 1 meV an atom lower, which isn't used.", "method": "Plane-wave PAW DFT. rev-vdW-DF2 made the structures and vibrations, from starts that learned potentials proposed, and r²SCAN+rVV10, optB88-vdW and RPBE are single points on those structures. optB88-vdW is close kin to rev-vdW-DF2, so their agreement shows little, and RPBE has no dispersion, so it binds large fragments too weakly. A star marks what is adsorbed. Each fragment is alone in its cell on a clean face, where a film that grows is crowded and rough. Energies are electronic, with no zero-point energy unless they say so. The slab is Al32Ru32, with its lowest 32 atoms held, in a cell of 1.01 nm² by 22.5 Å, with a dipole correction. Its k-mesh is 2×2 shifted for structures and 3×3 for energies, which are extrapolated from a Gaussian smearing of 0.2 eV. Each energy had a search for lower electronic states. rev-vdW-DF2's also tested for a magnet, and the other methods have spin only where it found one. Free molecules and solids were relaxed in rev-vdW-DF2 too, in cells and meshes of their own, and each method has one cutoff for them and the slab. Atoms count as bonded within 1.22 times the sum of their covalent radii plus 0.1 Å, and hollows of different stacking aren't told apart. Wavenumbers are with the slab held still, so by the reduced mass the stretch of a bond to one of its atoms is too low, by up to about half where that atom is much the lighter.", "search": "The learned potential PET-MAD relaxed 32 starts, which were made by docking it at random sites. It then tried 16 changes to the lowest. Another learned potential relaxed 48 more starts. DFT relaxed 2 of the proposed structures.", "known_errors": ["Against 9 binding energies of H, O and small molecules on Ru, Rh and Ir, derived from measurements, the mean absolute error was 0.33 eV (29% of the mean size) in rev-vdW-DF2, 0.49 (43%) in r²SCAN+rVV10, 0.33 (29%) in optB88-vdW and 0.29 (25%) in RPBE. In rev-vdW-DF2, all of them were too strong. RPBE's error is mostly that of NH₃ and two alkanes, which it binds too weakly or not at all. In rev-vdW-DF2, 7 differences between them of over 0.2 eV (0.61 on average) were 25% off, and 100% had the right sign. So rev-vdW-DF2 missed our pass mark (0.2 eV and 25%, with differences under 50% off and 85% right in sign). Trends between faces are barely tested. No measured case had a halogen, a precursor or a large ligand, or was on Mo or a compound.", "A random 75 early fragments were searched again, about three times as hard and from another seed. In rev-vdW-DF2 that found a state over 0.1 eV lower (3% of a mean formation energy) in 6 of them, by at most 0.8 eV. The larger ones among them had had about 50 to 65 starts on PET-MAD, where later ones have 112."], "formation_energy_eV": {"reaction": "H2O(g) → OH* + 0.5 H2(g)", "rev-vdW-DF2": -0.8, "r²SCAN+rVV10": -0.86, "optB88-vdW": -0.87, "RPBE": -0.28, "range": "0.59 eV, 84% of their mean size (0.07 eV without RPBE)", "signs": "agree"}, "in_rev-vdW-DF2": {"bonded": "O to 2 Al", "bonds_to_the_slab_Å": {"O1–Al(s)": [1.97, 1.97]}, "own_bonds_Å": {"O1–H2": 0.98}, "bader_charge_e": -0.85, "bader_charges_e": {"O1": -1.42, "H2": 0.57}, "work_function_eV": {"clean": 4.91, "with_it": 4.5}, "largest_move_of_a_slab_atom_Å": 0.14, "wavenumbers_cm-1": "110 244 377 464 714 3595", "poses_and_their_eV_above_it_on_the_structures_mesh": [["O to 2 Al", 0.0], ["O to 1 Al and 2 Ru", 0.06]], "structure_Å": "O1 0.00 0.00 1.31; H2 -0.09 0.06 2.28; Al(s) 1.04 1.09 0.05; Al(s) -0.68 -1.35 0.05"}, "run_times": ["a search for a fragment's poses with the learned potential PET-MAD (66 atoms): 58 s on 16 vCPUs (AMD EPYC).", "relaxations with a learned potential, and not DFT (66 atoms): 4 s on one shared H100.", "rev-vdW-DF2 relaxation of a slab, 3 runs (64 to 66 atoms): 22 to 50 s each on 16 vCPUs (AMD EPYC).", "rev-vdW-DF2 single point on a slab, with a search for lower electronic states, 4 runs (64 to 66 atoms): 40 to 566 s each on 16 vCPUs (AMD EPYC, Intel Xeon).", "r²SCAN+rVV10 single point on a slab, with a search for lower electronic states, 2 runs (64 to 66 atoms): 60 to 99 s each on 16 vCPUs (AMD EPYC).", "optB88-vdW single point on a slab, with a search for lower electronic states, 2 runs (64 to 66 atoms): 27 to 61 s each on 16 vCPUs (AMD EPYC, Intel Xeon).", "RPBE single point on a slab, with a search for lower electronic states, 2 runs (64 to 66 atoms): 22 to 76 s each on 16 vCPUs (Intel Xeon).", "rev-vdW-DF2 force constants of an adsorbate by finite differences in the DFT code (66 atoms): 116 s on 16 vCPUs (AMD EPYC)."]}